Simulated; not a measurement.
{"formula": "Sr4InSi", "space_group": "C2/c", "property": "plasma frequency and Fermi velocity", "method": {"name": "r²SCAN", "program": "The DFT code and BoltzTraP2 26.3.1", "known_error": "In our tests on 28 metals, its plasma frequencies missed the measured ones by 13% in the median and were mostly too high, most of all in the magnets Fe and FeSn, at 1.7 and 2.6 times the measured."}, "notes": ["BoltzTraP2 interpolated the bands from 2730 irreducible k-points. The sums over the Fermi surface are at 300 K, without spin–orbit coupling. The plasma frequency is Drude's, unscreened. All electrons are taken to have one mean free path λ, which isn't calculated. Correlations that make electrons heavier are left out.", "These are the figures of the magnetic order that is given, and can change much with that order."], "caution": "The crystal's structure or ground state is in some doubt; see the notes after the results.", "values": {"plasma_frequency_eV": 2.05, "rms_fermi_velocity_1e5_m_per_s": 4.31, "resistivity_times_mean_free_path_1e-16_ohm_m2": 65.2, "lowest_plasma_frequency_eV": 0.88, "highest_plasma_frequency_eV": 3.28, "resistivity_times_mean_free_path_along_best_axis_1e-16_ohm_m2": 31.8, "resistivity_times_mean_free_path_along_worst_axis_1e-16_ohm_m2": 159, "spin_polarisation_of_current_percent": -10}, "structure": {"cell": {"a": 9.482, "b": 14.61, "c": 6.903, "beta": 105.87}, "sites": [["Sr", "8f", 0.1089, 0.1682, 0.0394], ["Sr", "8f", 0.2076, 0.429, 0.4072], ["In", "4e", 0, 0.6356, 0.25], ["Si", "4e", 0, 0.0011, 0.25]], "relaxed_in": "r²SCAN", "starting_structure": "a calculated one from the Alexandria database"}, "ground_state": {"method": "r²SCAN", "program": "dft", "energy_above_hull_meV_per_atom": 65, "magnetic_order": "ferromagnetic", "kind_of_order_is_decided_in_this_method": false}, "notes_on_the_results": {"notes": ["The plasma frequency is 3.28 eV at 2° from c, 1.03 along b and 0.88 at 2° from the normal to the bc plane, with a root mean square of 2.05.", "The resistivity times λ is 31.8 × 10⁻¹⁶ Ω m² at 6° from c, 121 along b and 159 at 6° from the normal to the bc plane, with a harmonic mean of 65.2.", "The mean plasma frequency is 1.38 eV for the majority spin and 1.52 eV for the minority spin, which add in squares. In these sums the two spins have 0.04 and 0.29 states per eV and atom, with root-mean-square velocities of 8.56 and 3.39 × 10⁵ m/s. With one relaxation time, the current's spin polarisation is 10%, in favour of the minority spin.", "The remaining notes are on the crystal's structure and ground state.", "The magnetic order is undecided, since a rougher run with opposed spins, which are slight within the atomic spheres, ended near or below parallel spins and wasn't followed up. DFT often gives a metal weak moments that the real one lacks, so this one's may not be real."]}, "run_times": {"this_property": ["r²SCAN single point with band energies, 11 runs (12 atoms, 216 k-points, spin-polarised): from 54 s (bands at 53 k-points) to 2.6 min (bands at 320 k-points) on 16 vCPUs, summing to 19 min.", "BoltzTraP2, band interpolation and Boltzmann transport, 5 runs (12 atoms, 12 bands): from 3 s (138 irreducible k-points) to 32 s (2,730 irreducible k-points) on 4 vCPUs (AMD EPYC), summing to 51 s.", "Together these used 5.2 vCPU-hours."]}}